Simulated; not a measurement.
{"formula": "TiMoSi", "space_group": "Pnma", "property": "plasma frequency and Fermi velocity", "method": {"name": "r²SCAN", "program": "The DFT code and BoltzTraP2 26.3.1", "known_error": "In our tests on 28 metals, its plasma frequencies missed the measured ones by 13% in the median and were mostly too high, most of all in the magnets Fe and FeSn, at 1.7 and 2.6 times the measured."}, "notes": ["BoltzTraP2 interpolated the bands from 1308 irreducible k-points. The sums over the Fermi surface are at 300 K, without spin–orbit coupling. The plasma frequency is Drude's, unscreened. All electrons are taken to have one mean free path λ, which isn't calculated. Correlations that make electrons heavier are left out."], "values": {"plasma_frequency_eV": 3.16, "rms_fermi_velocity_1e5_m_per_s": 3.52, "resistivity_times_mean_free_path_1e-16_ohm_m2": 18.7, "lowest_plasma_frequency_eV": 2.82, "highest_plasma_frequency_eV": 3.39, "resistivity_times_mean_free_path_along_best_axis_1e-16_ohm_m2": 16.4, "resistivity_times_mean_free_path_along_worst_axis_1e-16_ohm_m2": 21.7}, "structure": {"cell": {"a": 6.724, "b": 3.352, "c": 8.053}, "sites": [["Ti", "4c", 0.0476, 0.25, 0.1678], ["Mo", "4c", 0.1354, 0.25, 0.5647], ["Si", "4c", 0.2487, 0.25, 0.8617]], "relaxed_in": "r²SCAN", "starting_structure": "a calculated one from the Alexandria database"}, "ground_state": {"method": "r²SCAN", "program": "dft", "energy_above_hull_meV_per_atom": 0, "magnetic_order": "none"}, "notes_on_the_results": {"notes": ["The plasma frequency is 3.39 eV along a, 3.22 along c and 2.82 along b, with a root mean square of 3.16. On their own k-mesh, these sums have 0.47 states per eV and atom at the Fermi level.", "The resistivity times λ is 16.4 × 10⁻¹⁶ Ω m² along a, 18.7 along c and 21.7 along b, with a harmonic mean of 18.7."]}, "run_times": {"this_property": ["r²SCAN single point with band energies, 7 runs (12 atoms, 240 k-points): from 8 s (bands at 84 k-points) to 37 s (bands at 1,308 k-points) on 16 vCPUs (AMD EPYC), summing to 1.9 min.", "BoltzTraP2, band interpolation and Boltzmann transport, 4 runs (12 atoms, 7 bands): from 3 s (84 irreducible k-points) to 8 s (1,308 irreducible k-points) on 4 vCPUs (Intel Xeon), summing to 18 s.", "Together these used 32 vCPU-minutes."]}}